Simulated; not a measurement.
{"formula": "Ba2ScNbO6", "space_group": "Fm-3m", "property": "surface energy and band edges", "of": {"face": "(1 1 1)", "termination": "half a plane of Sc, with BaO3 at 1.21 Å beneath it as cut"}, "method": {"name": "r²SCAN on a slab, with HSE06 for the band edges that are marked so", "program": "dft", "known_error": "In our tests on ten faces, ionisation energies were on average 0.4 eV off in HSE06 and 0.8 in r²SCAN, and up to 1.1 and 1.7 too low (MgO), and seven faces' affinities 0.3 and 0.4 eV off on average, and up to 0.9 and 1.2; the surface energy is untested."}, "notes": ["The band edges are the crystal's own, and leave out the face's states in the gap.", "The cut leaves half of one plane on each side, and a face that ends in a whole plane can have very different values.", "The cut breaks 20.4 Ba–O (2.91 Å) and 10.2 Sc–O (2.12 Å) bonds per nm², for the two new faces together.", "The slab is bare and stoichiometric. A learned potential (PET-OMat) chose its cut and starting positions, from which r²SCAN relaxed it, with its middle held. A reconstruction may have been missed.", "The remaining notes are on the crystal's structure and ground state.", "In a wide-gap oxide of Ti, V, Nb, Ta, Mo or W, the gap in r²SCAN is typically 0 to 15% below the measured edge of absorption, by our tests."], "caution": "Some of these results are doubtful; see the notes after them.", "values": {"surface_energy_J_per_m2": 1.59, "ionisation_energy_eV": 3.57, "electron_affinity_eV": 0.35, "ionisation_energy_hse06_eV": 4.18, "electron_affinity_hse06_eV": -0.05, "gap_at_face_eV": 2.42, "empty_surface_states_below_conduction_bottom_eV": 0.8, "tensile_surface_stress_averaged_over_directions_N_per_m": -1.0, "outer_atoms_move_out_from_slab_middle_A": {"Sc": -0.3}}, "structure": {"cell": {"a": 8.238}, "sites": [["Ba", "8c", 0.25, 0.25, 0.25], ["Sc", "4a", 0, 0, 0], ["Nb", "4b", 0.5, 0.5, 0.5], ["O", "24e", 0.2571, 0, 0]], "relaxed_in": "r²SCAN", "starting_structure": "a calculated one from the Materials Project", "slab": {"atoms": 100, "thickness_A": 23.8, "surface_cell": {"a": 5.83, "b": 10.09, "gamma": 90.0}}}, "ground_state": {"method": "r²SCAN", "program": "dft", "energy_above_hull_meV_per_atom": 0, "magnetic_order": "none"}, "notes_on_the_results": {"notes": ["The lowest of the face's empty states lies only 1.15 eV under the vacuum level, and so may reach well outside the face."]}, "run_times": {"this_property": ["The learned potential PET-OMat, first guess at the structure, which DFT may not use (10 atoms): 6 s on 4 vCPUs (Intel Xeon).", "The learned potential PET-OMat, screening and relaxations of candidate slabs, 3 runs (at most 128 atoms): from 51 s (1 face) to 4.8 min (8 faces) on 16 vCPUs, summing to 6.7 min.", "r²SCAN single point, 9 runs: from 6 s (10 atoms, 96 k-points) to 54 s (50 atoms, 16 k-points, cell with vacuum) on 4 vCPUs, summing to 4.2 min.", "r²SCAN single point, 4 runs (cell with vacuum): from 15 s (60 atoms, 8 k-points) to 35 s (100 atoms, 8 k-points) on 16 vCPUs (AMD EPYC), summing to 89 s.", "r²SCAN relaxation in a fixed cell, 2 runs (cell with vacuum): 20 s (30 atoms, 9 k-points, 5 steps) and 41 s (40 atoms, 6 k-points, 7 steps) on 4 vCPUs.", "r²SCAN relaxation in a fixed cell, 4 runs (cell with vacuum): from 13 s (50 atoms, 9 k-points, 6 steps) to 43 s (100 atoms, 6 k-points, 6 steps) on 16 vCPUs (AMD EPYC), summing to 1.8 min.", "r²SCAN single point with band energies, 3 runs (cell with vacuum): from 31 s (50 atoms, 16 k-points, bands at 17 k-points) to 82 s (100 atoms, 8 k-points, bands at 18 k-points) on 16 vCPUs (AMD EPYC), summing to 2.8 min.", "r²SCAN single point with band energies (10 atoms, 4×4×4 k-mesh, bands at 1 k-point): 6 s on 4 vCPUs (AMD EPYC).", "HSE06 single point (10 atoms, 4×4×4 k-mesh): 9 s on 16 vCPUs (AMD EPYC).", "HSE06 single point, 3 runs (cell with vacuum): from 25 s (30 atoms, 9 k-points) to 2.0 min (60 atoms, 6 k-points) on 16 vCPUs (AMD EPYC), summing to 3.0 min.", "Together these used 4.6 vCPU-hours.", "These runs were for 3 cuts of its faces together."]}}